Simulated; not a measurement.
{"formula": "Ni6SnSb", "space_group": "Pmm2", "property": "electric field gradients and quadrupole couplings", "method": {"name": "r²SCAN", "program": "our DFT code", "known_error": "In our tests on 74 crystals, 83 quadrupole couplings of various elements lay typically 10% from the measured ones, and within 25% four times in five, though small ones can be far off."}, "notes": ["The gradients are for atoms at rest. Vzz is the tensor's principal value of largest size. A coupling is the size of eQVzz/h, for the isotope's tabulated quadrupole moment Q (Stone, IAEA, INDC(NDS)-0833, 2021). A site's number counts its element's sites in the structure's order.", "Spin–orbit coupling is left out, which can move the gradients at and beside Sn and Sb. In our tests it moved some heavy elements' by next to nothing, and Bi's in Bi₂Se₃ by over half.", "The gradient at Ni1, Ni2, Ni3 and Ni4 is less sure than the known error says. In our repeats of gradients over 0.3 × 10²¹ V/m² that passed our other checks, our DFT code's and VASP's sizes differed by over a quarter at 17 of 48 sites of Ni and 12 of 44 of Ir, against 4% of all others."], "caution": "Some of these results are doubtful; see the notes after them.", "structure": {"cell": {"a": 4.238, "b": 5.272, "c": 4.484}, "sites": [["Ni", "1a", 0, 0, 0], ["Ni", "1d", 0.5, 0.5, 0.3822], ["Ni", "2g", 0, 0.2482, 0.5165], ["Ni", "2h", 0.5, 0.2468, 0.8611], ["Sn", "1b", 0, 0.5, 0.0127], ["Sb", "1c", 0.5, 0, 0.3643]], "relaxed_in": "r²SCAN", "starting_structure": "a calculated one from the Materials Project"}, "values": {"sites": {"Ni1": {"Vzz_1e21_V_per_m2": -1.21, "asymmetry": 0.3, "isotope": "61Ni", "quadrupole_coupling_size_MHz": 4.72, "highest_NQR_line_MHz": 2.4}, "Ni2": {"Vzz_1e21_V_per_m2": 1.67, "asymmetry": 0.78, "isotope": "61Ni", "quadrupole_coupling_size_MHz": 6.53, "highest_NQR_line_MHz": 3.58}, "Ni3": {"Vzz_1e21_V_per_m2": -0.54, "asymmetry": 0.4, "isotope": "61Ni", "quadrupole_coupling_size_MHz": 2.12, "highest_NQR_line_MHz": 1.09}, "Ni4": {"Vzz_1e21_V_per_m2": 1.41, "asymmetry": 0.31, "isotope": "61Ni", "quadrupole_coupling_size_MHz": 5.51, "highest_NQR_line_MHz": 2.8}, "Sn": {"Vzz_1e21_V_per_m2": -0.48, "asymmetry": 0.99}, "Sb": {"Vzz_1e21_V_per_m2": 1.71, "asymmetry": 0.12, "Vzz_axis": "along b (towards a neighbouring Ni)", "isotope": "121Sb", "quadrupole_coupling_size_MHz": 22.4, "highest_NQR_line_MHz": 6.71}}}, "ground_state": {"method": "r²SCAN", "program": "our DFT code", "energy_above_hull_meV_per_atom": 17, "magnetic_order": "none"}, "notes_on_the_results": {"notes": ["By Löwdin's projections, Sb's p orbital along the axis of Vzz holds 1.20 electrons, and the two across it 1.24 each on average. These counts move charge from anions to cations, so they compare only between sites with like neighbours, and to about 0.03 electron. In our tests an imbalance of under 0.2 electron followed the gradient poorly.", "At Ni1, Ni2, Ni3, Ni4 and Sn, a coarser mesh of k-points may change the gradient by up to a quarter, or by 0.04 × 10²¹ V/m² where it is small.", "Where the asymmetry is near 1, Vzz's sign and axis say little."]}, "run_times": {"this_property": ["Our DFT code, r²SCAN single point with electric field gradients, 2 runs (8 atoms): 25 s (1,872 k-points) and 39 s (3,960 k-points) on 16 vCPUs (AMD EPYC).", "Our DFT code, r²SCAN single point (8 atoms, 882 k-points): 75 s on 4 vCPUs (AMD EPYC).", "Together these used 22 vCPU-minutes."]}}